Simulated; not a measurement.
{"formula": "C12H13NO4S", "space_group": "P-1", "property": "band gap", "method": {"name": "HSE06, without phonons or spin–orbit coupling, but for the values that name the coupling", "program": "dft", "known_error": "In our tests on crystals of molecules or rare-gas atoms, HSE06's gap was 2 to 4.6 eV narrower than our G₀W₀'s and 3.8 narrower than one measured band gap, though 0.3 above one edge of absorption."}, "notes": ["Coordinates of k are in the reciprocal axes of the conventional cell."], "structure": {"cell": {"a": 5.853, "b": 8.166, "c": 12.833, "alpha": 106.75, "beta": 92.16, "gamma": 105.6}, "sites": [["C", "2i", 0.0657, 0.2162, 0.1618], ["C", "2i", 0.1002, 0.164, 0.2539], ["C", "2i", 0.0951, 0.7091, 0.2716], ["C", "2i", 0.0922, 0.9341, 0.7081], ["C", "2i", 0.1299, 0.3747, 0.7857], ["C", "2i", 0.148, 0.3352, 0.5567], ["C", "2i", 0.1648, 0.8309, 0.8918], ["C", "2i", 0.205, 0.3726, 0.8972], ["C", "2i", 0.2935, 0.7896, 0.2162], ["C", "2i", 0.2762, 0.5035, 0.6475], ["C", "2i", 0.3226, 0.9818, 0.7623], ["C", "2i", 0.3586, 0.9289, 0.8544], ["H", "2i", 0.0643, 0.9754, 0.6369], ["H", "2i", 0.1061, 0.2505, 0.9126], ["H", "2i", 0.1315, 0.363, 0.479], ["H", "2i", 0.2165, 0.2933, 0.1327], ["H", "2i", 0.1763, 0.4861, 0.9597], ["H", "2i", 0.1958, 0.7904, 0.9631], ["H", "2i", 0.1762, 0.602, 0.663], ["H", "2i", 0.2784, 0.1968, 0.2958], ["H", "2i", 0.2343, 0.2299, 0.5487], ["H", "2i", 0.3957, 0.3858, 0.9039], ["H", "2i", 0.4529, 0.5608, 0.628], ["H", "2i", 0.4886, 0.96, 0.3631], ["H", "2i", 0.4629, 0.0366, 0.1042], ["O", "2i", 0.2435, 0.932, 0.4684], ["O", "2i", 0.2842, 0.6295, 0.435], ["O", "2i", 0.2852, 0.7358, 0.116], ["O", "2i", 0.3158, 0.4637, 0.7474], ["N", "2i", 0.485, 0.9222, 0.2803], ["S", "2i", 0.1454, 0.7409, 0.4122]], "relaxed_in": "r²SCAN+rVV10", "starting_structure": "a measured one from the Crystallography Open Database"}, "values": {"band_gap_eV": 4.27, "gap_type": "indirect", "valence_top_at": "zone-boundary point k = (0, 0.5, −0.5)", "conduction_bottom_at": "zone-boundary point k = (0.5, 0, 0)", "least_direct_gap_eV": 4.39, "least_direct_gap_at": "zone-boundary point k = (0.5, 0, 0)", "band_gap_with_spin_orbit_eV": 4.27}, "ground_state": {"method": "r²SCAN+rVV10", "program": "dft", "energy_above_hull_meV_per_atom": 230, "band_gap_eV": 3.47, "magnetic_order": "none"}, "notes_on_the_results": {"notes": ["Spin–orbit coupling doesn't change the gap in r²SCAN on this structure, and so is taken not to change HSE06's.", "The remaining notes are on the crystal's structure and ground state.", "Its volume ends 7% smaller than in the measured structure from which it began. The calculation leaves out thermal and zero-point expansion."]}, "run_times": {"this_property": ["HSE06 single point with band energies (62 atoms, 16 k-points, bands at 4 k-points): 34 s on 32 vCPUs (Intel Xeon).", "r²SCAN single point, 2 runs (62 atoms): 28 s (24 k-points) and 34 s (96 k-points) on 16 vCPUs (Intel Xeon).", "r²SCAN single point with band energies, 2 runs (62 atoms, 24 k-points): 30 s (bands at 110 k-points) and 50 s (bands at 45 k-points) on 16 vCPUs (Intel Xeon).", "r²SCAN+SOC single point with band energies (62 atoms, 24 k-points, with a search for the band edges over many further k-points): 35 s on 16 vCPUs (Intel Xeon).", "Together these used 65 vCPU-minutes.", "Of these, the runs added for a study of the band edges with spin–orbit coupling (methods run: r²SCAN, r²SCAN+SOC) used 47 vCPU-minutes.", "A calculation may also rest on runs that weren't added for it."]}}